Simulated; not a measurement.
{"formula": "Ti4Nb2C3Sb3", "space_group": "C2/c", "property": "orbital make-up of the electronic states", "method": {"name": "r²SCAN, with Löwdin's projections of the states", "program": "our DFT code", "known_error": "In our tests on 61 crystals, our DFT code and VASP agreed within 0.05 eV on a centre and 1 point on a share nine times in ten, but another choice of orbitals often changes a share by 10 to 60% of itself, and typically moves a centre by 0.1 eV, or by 0.3 for an early metal's d and 0.7 for a metal's p."}, "notes": ["Our DFT code projects the states on free atoms' orbitals, made orthogonal by Löwdin's method, and our own script averages over energy, so counts and shares are approximate.", "A shell's centre is the mean energy of the middle 80% of its filled states, over all its element's atoms, and its marks are the means around their 10% and 90% points. Its count includes its share of the bonds, so a formally empty shell has one too.", "Energies are from the Fermi level, and states are counted down to −17 eV. A shell may have gaps between its marks, so its centre is a mean and needn't be a level. Weight in a distant band can pull a mark far out, and the centre too.", "Densities of states are of both spins, and are converged to about 5%, except beside narrow peaks and in dips. Those at the Fermi level are averaged over about 0.1 eV, so beside a steep edge they take in its tail.", "The rest of the states lies in shells that aren't named, such as most elements' outer s, or in no orbital, as between the atoms. Most metals' empty p shells aren't projected on, so their neighbours' counts and shares take in part of that weight.", "These states are calculated without spin–orbit coupling, which would split Sb 5p."], "structure": {"cell": {"a": 9.905, "b": 5.73, "c": 13.339, "beta": 104.33}, "sites": [["Ti", "8f", 0.1109, 0.082, 0.083], ["Ti", "8f", 0.2217, 0.0841, 0.4171], ["Nb", "8f", 0.056, 0.4164, 0.9169], ["C", "4c", 0.25, 0.25, 0], ["C", "8f", 0.0857, 0.243, 0.5001], ["Sb", "4e", 0, 0.9229, 0.25], ["Sb", "8f", 0.1701, 0.4131, 0.2502]], "relaxed_in": "r²SCAN", "starting_structure": "a calculated one from the Open Quantum Materials Database"}, "values": {"filled_shells": {"Ti 3d": {"electrons_per_atom": 2.9, "centre_eV": -2.52, "lower_mark_eV": -6.8, "upper_mark_eV": -0.3}, "Nb 4d": {"electrons_per_atom": 4.2, "centre_eV": -3.14, "lower_mark_eV": null, "upper_mark_eV": -0.6}, "C 2p": {"electrons_per_atom": 3.3, "centre_eV": -3.81, "lower_mark_eV": -5.3, "upper_mark_eV": -2.6}, "Sb 5s": {"electrons_per_atom": 1.6, "centre_eV": -10.02, "lower_mark_eV": -12.2, "upper_mark_eV": -5.7}, "Sb 5p": {"electrons_per_atom": 3.5, "centre_eV": -3.71, "lower_mark_eV": null, "upper_mark_eV": -1.0}}, "states_at_the_fermi_level_per_eV_per_atom": 0.52, "mean_states_per_eV_per_atom_in_ranges_from_the_fermi_level": {"−1.5 to 0 eV": 0.45, "−0.3 to 0 eV": 0.6, "0 to 0.3 eV": 0.41, "0 to 1.5 eV": 0.58}, "shares_at_the_fermi_level_percent": {"Ti 3d": 56, "Nb 4d": 20, "Sb 5p": 17, "C 2p": 4, "Sb 5s": 1, "the rest": 3}, "states_at_the_fermi_level_per_eV_per_atom_of_its_element": {"Ti 3d": 0.86, "Nb 4d": 0.6, "C 2p": 0.084, "Sb 5s": 0.023, "Sb 5p": 0.35}}, "ground_state": {"method": "r²SCAN", "program": "our DFT code", "energy_above_hull_meV_per_atom": 20, "magnetic_order": "none"}, "notes_on_the_results": {"notes": ["Part of Nb 4d lies far down, among the s bands, which pull its lower mark down to −8.1 eV, so that isn't given as a value.", "Part of Sb 5p lies far down, among the s bands, which pull its lower mark down to −7.1 eV, so that isn't given as a value.", "Within 1.5 eV of the Fermi level the density of states, per eV and atom and averaged over about 0.1 eV, is highest (0.82) at +0.95 eV. Within 1.5 eV of the Fermi level it is lowest (0.28) at the lower end of that range."]}, "run_times": {"this_property": ["Our DFT code, r²SCAN single point with density of states (24 atoms, 147 k-points, 980-point k-mesh for the density of states): 79 s on 16 vCPUs (AMD EPYC)."]}}